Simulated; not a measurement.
{"formula": "Ca2YCu4Ge4", "space_group": "Immm", "property": "orbital make-up of the electronic states", "method": {"name": "r²SCAN, with Löwdin's projections of the states", "program": "our DFT code", "known_error": "In our tests on 61 crystals, our DFT code and VASP agreed within 0.05 eV on a centre and 1 point on a share nine times in ten, but another choice of orbitals often changes a share by 10 to 60% of itself, and typically moves a centre by 0.1 eV, or by 0.3 for an early metal's d and 0.7 for a metal's p."}, "notes": ["Our DFT code projects the states on free atoms' orbitals, made orthogonal by Löwdin's method, and our own script averages over energy, so counts and shares are approximate.", "A shell's centre is the mean energy of the middle 80% of its filled states, over all its element's atoms, and its marks are the means around their 10% and 90% points. Its count includes its share of the bonds, so a formally empty shell has one too.", "Energies are from the Fermi level, and states are counted down to −12 eV, or −17 for Y 4d, Ge 4s and Ge 4p. A shell may have gaps between its marks, so its centre is a mean and needn't be a level. Weight in a distant band can pull a mark far out, and the centre too.", "Densities of states are of both spins, and are converged to about 5%, except beside narrow peaks and in dips. Those at the Fermi level are averaged over about 0.1 eV, so beside a steep edge they take in its tail.", "The rest of the states lies in shells that aren't named, such as most elements' outer s, or in no orbital, as between the atoms. Most metals' empty p shells aren't projected on, so their neighbours' counts and shares take in part of that weight.", "The empty d shell of Ca is projected on for the shares, and not for the counts.", "The d shells of Ca and Y are wide enough to take in part of the neighbours' states, so their weight in the filled states and at the Fermi level can be too high."], "values": {"filled_shells": {"Y 4d": {"electrons_per_atom": 2.1, "centre_eV": -2.37, "lower_mark_eV": -7.6, "upper_mark_eV": -0.3}, "Cu 3d": {"electrons_per_atom": 9.7, "centre_eV": -3.01, "lower_mark_eV": -3.9, "upper_mark_eV": -2.0}, "Ge 4s": {"electrons_per_atom": 1.5, "centre_eV": -8.55, "lower_mark_eV": -10.0, "upper_mark_eV": -3.9}, "Ge 4p": {"electrons_per_atom": 3.6, "centre_eV": -2.45, "lower_mark_eV": -5.1, "upper_mark_eV": -0.5}}, "states_at_the_fermi_level_per_eV_per_atom": 0.4, "mean_states_per_eV_per_atom_in_ranges_from_the_fermi_level": {"−1.5 to 0 eV": 0.58, "−0.3 to 0 eV": 0.42, "0 to 0.3 eV": 0.31, "0 to 1.5 eV": 0.22}, "shares_at_the_fermi_level_percent": {"Ge 4p": 48, "Cu 3d": 16, "Ca 3d": 15, "Y 4d": 13, "Ge 4s": 2, "the rest": 7}, "states_at_the_fermi_level_per_eV_per_atom_of_its_element": {"Ca 3d": 0.32, "Y 4d": 0.55, "Cu 3d": 0.18, "Ge 4s": 0.02, "Ge 4p": 0.53}}, "structure": {"cell": {"a": 4.232, "b": 6.669, "c": 13.858}, "sites": [["Ca", "4i", 0, 0, 0.3715], ["Y", "2b", 0, 0.5, 0.5], ["Cu", "8l", 0, 0.1866, 0.1696], ["Ge", "4g", 0, 0.3093, 0], ["Ge", "4j", 0.5, 0, 0.2182]], "relaxed_in": "r²SCAN", "starting_structure": "a calculated one, made by putting other elements into a structure from the Materials Project or the Crystallography Open Database and relaxing it with the learned potential PET-OMat"}, "ground_state": {"method": "r²SCAN", "program": "our DFT code", "energy_above_hull_meV_per_atom": 30, "magnetic_order": "none"}, "notes_on_the_results": {"notes": ["Within 1.5 eV of the Fermi level the density of states, per eV and atom and averaged over about 0.1 eV, is highest (0.70) at −1.15 eV. Within 1.5 eV of the Fermi level it is lowest (0.16) at +1.30 eV."]}, "run_times": {"this_property": ["Our DFT code, r²SCAN single point with density of states, 2 runs (11 atoms, 9×9×9 k-mesh, 16×16×16 k-mesh for the density of states): 56 to 68 s each on 16 vCPUs (AMD EPYC).", "Of these, the runs added for the analysis of the shells (methods run: r²SCAN) used 18 vCPU-minutes.", "Of these, the runs added for the analysis of the Fermi level (methods run: r²SCAN) used 15 vCPU-minutes.", "A calculation may also rest on runs that weren't added for it."]}}